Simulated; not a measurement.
{"series": "AlN with 2n Zn on cation sites and n Ta on cation sites, in a cell of 48 formula units, stress-free", "what_changes": "the number n", "about": "These values are gathered from the members' own records, and the series may have further members that aren't given here. A pair of members is compared in the methods that have both. The methods disagree on it if two put it in opposite orders, each by more than any stated margin, and it's otherwise too close to tell if one is within that margin. Signs are counted likewise. A percentage is null where the mean size is within the margin. Agreement between methods doesn't show that they're right.", "quantities": [{"quantity": "the rock salt phase's energy over the wurtzite phase's, in meV per formula unit", "methods_and_checks": ["DFT, from structures that the learned potential PET-MAD proposed. Each semilocal functional has its own relaxations, and any other method is a single point on those of r²SCAN+rVV10. Rock salt's cations are always quasi-random. The nearest checks against measurements follow, for r²SCAN+rVV10. The dopant's share past which rock salt is lower than wurtzite, against where it first appears in films: 33% off on 4 values (mark 25%). This missed our marks. It's 49% against 35 to 40% in AlScN, 37% against 58% in ZnMgO, and 19% against 30% in AlCrN."], "members": [{"member": "n = 0 (Al48N48)", "r²SCAN+rVV10": 300.9, "r²SCAN": 342.2, "PBEsol": 208.7, "LDA": 194.0, "HSE06": 290.4, "RPA@r²SCAN": 313.4}, {"member": "n = 1 (Al45Zn2TaN48)", "r²SCAN+rVV10": 309.8, "r²SCAN": 352.1, "PBEsol": 220.9, "LDA": 208.2, "HSE06": 301.5}, {"member": "n = 2 (Al42Zn4Ta2N48)", "r²SCAN+rVV10": 333.2, "r²SCAN": 376.3, "PBEsol": 246.6, "LDA": 235.9, "HSE06": 327.3}, {"member": "n = 4 (Al36Zn8Ta4N48)", "r²SCAN+rVV10": 329.7, "r²SCAN": 374.8, "PBEsol": 251.7, "LDA": 243.1, "HSE06": 329.8}, {"member": "n = 6 (Al30Zn12Ta6N48)", "r²SCAN+rVV10": 305.1, "r²SCAN": 352.3, "PBEsol": 238.8, "LDA": 232.0, "HSE06": 310.7}, {"member": "n = 8 (Al24Zn16Ta8N48)", "r²SCAN+rVV10": 263.5, "r²SCAN": 312.1, "PBEsol": 212.4, "LDA": 207.4, "HSE06": 273.0}], "agreement": {"margin": 2.0, "all methods": {"on_each_member's_sign": {"agree": 6, "disagree": 0}, "on_each_pair's_order": {"agree": 11, "disagree": 3, "too_close_to_tell": 1}}, "r²SCAN against r²SCAN+rVV10": {"on_each_member's_sign": {"agree": 6, "disagree": 0}, "on_each_pair's_order": {"agree": 13, "disagree": 0, "too_close_to_tell": 2}, "mean_difference": 44.6, "mean_absolute_difference_as_percent_of_the_mean_size": 14.5, "mean_absolute_difference_in_changes_between_members_as_percent_of_their_mean_size": 12.1}, "PBEsol against r²SCAN+rVV10": {"on_each_member's_sign": {"agree": 6, "disagree": 0}, "on_each_pair's_order": {"agree": 12, "disagree": 3}, "mean_difference": -77.2, "mean_absolute_difference_as_percent_of_the_mean_size": 25.1, "mean_absolute_difference_in_changes_between_members_as_percent_of_their_mean_size": 64.1}, "LDA against r²SCAN+rVV10": {"on_each_member's_sign": {"agree": 6, "disagree": 0}, "on_each_pair's_order": {"agree": 11, "disagree": 3, "too_close_to_tell": 1}, "mean_difference": -86.9, "mean_absolute_difference_as_percent_of_the_mean_size": 28.3, "mean_absolute_difference_in_changes_between_members_as_percent_of_their_mean_size": 79.7}, "HSE06 against r²SCAN+rVV10": {"on_each_member's_sign": {"agree": 6, "disagree": 0}, "on_each_pair's_order": {"agree": 13, "disagree": 2}, "mean_difference": -1.58, "mean_absolute_difference_as_percent_of_the_mean_size": 2.2, "mean_absolute_difference_in_changes_between_members_as_percent_of_their_mean_size": 33.6}}}, {"quantity": "the wurtzite phase's gap, in eV", "methods_and_checks": ["DFT, from structures that the learned potential PET-MAD proposed. Each semilocal functional has its own relaxations, and any other method is a single point on those of r²SCAN+rVV10. The gap counts a defect's level. The nearest checks against measurements follow. The HSE06 gap, against AlScN, AlBN, AlYN and ZnMgO films: 12% off on 13 values (mark 10%); the changes are 39% off; 7 of 8 go the right way. This missed our marks."], "members": [{"member": "n = 0 (Al48N48)", "r²SCAN+rVV10": 4.89, "r²SCAN": 4.9, "PBEsol": 4.11, "LDA": 4.42, "HSE06": 5.63, "G₀W₀@r²SCAN": 6.42}, {"member": "n = 1 (Al45Zn2TaN48)", "r²SCAN+rVV10": 3.25, "r²SCAN": 3.26, "PBEsol": 2.85, "LDA": 2.82, "HSE06": 4.19}, {"member": "n = 2 (Al42Zn4Ta2N48)", "r²SCAN+rVV10": 3.18, "r²SCAN": 3.2, "PBEsol": 2.77, "LDA": 2.75, "HSE06": 4.09}, {"member": "n = 4 (Al36Zn8Ta4N48)", "r²SCAN+rVV10": 1.83, "r²SCAN": 1.86, "PBEsol": 1.54, "LDA": 1.5, "HSE06": 2.7}, {"member": "n = 6 (Al30Zn12Ta6N48)", "r²SCAN+rVV10": 1.44, "r²SCAN": 1.46, "PBEsol": 1.19, "LDA": 1.14, "HSE06": 2.3}, {"member": "n = 8 (Al24Zn16Ta8N48)", "r²SCAN+rVV10": 1.43, "r²SCAN": 1.34, "PBEsol": 1.2, "LDA": 1.16, "HSE06": 2.24}], "agreement": {"margin": 0.03, "all methods": {"on_each_member's_sign": {"agree": 6, "disagree": 0}, "on_each_pair's_order": {"agree": 14, "disagree": 0, "too_close_to_tell": 1}}, "r²SCAN against r²SCAN+rVV10": {"on_each_member's_sign": {"agree": 6, "disagree": 0}, "on_each_pair's_order": {"agree": 14, "disagree": 0, "too_close_to_tell": 1}, "mean_difference": 0.0, "mean_absolute_difference_as_percent_of_the_mean_size": 1.1, "mean_absolute_difference_in_changes_between_members_as_percent_of_their_mean_size": 2.7}, "PBEsol against r²SCAN+rVV10": {"on_each_member's_sign": {"agree": 6, "disagree": 0}, "on_each_pair's_order": {"agree": 14, "disagree": 0, "too_close_to_tell": 1}, "mean_difference": -0.393, "mean_absolute_difference_as_percent_of_the_mean_size": 14.7, "mean_absolute_difference_in_changes_between_members_as_percent_of_their_mean_size": 13.9}, "LDA against r²SCAN+rVV10": {"on_each_member's_sign": {"agree": 6, "disagree": 0}, "on_each_pair's_order": {"agree": 14, "disagree": 0, "too_close_to_tell": 1}, "mean_difference": -0.372, "mean_absolute_difference_as_percent_of_the_mean_size": 13.9, "mean_absolute_difference_in_changes_between_members_as_percent_of_their_mean_size": 6.2}, "HSE06 against r²SCAN+rVV10": {"on_each_member's_sign": {"agree": 6, "disagree": 0}, "on_each_pair's_order": {"agree": 14, "disagree": 0, "too_close_to_tell": 1}, "mean_difference": 0.855, "mean_absolute_difference_as_percent_of_the_mean_size": 32.0, "mean_absolute_difference_in_changes_between_members_as_percent_of_their_mean_size": 5.4}}}, {"quantity": "the barrier to uniform reversal by the layered hexagonal structure, in meV per formula unit", "methods_and_checks": ["DFT, from structures that the learned potential PET-MAD proposed. Each semilocal functional has its own relaxations, and any other method is a single point on those of r²SCAN+rVV10. A barrier is its top over the starting state, so it leaves out the larger climb from any lower structure on the way. Barriers have no measured values. The nearest checks against measurements follow, for r²SCAN+rVV10. The steepest slope of a uniform reversal's energy against its polarisation, in stress-free cells, against alloy films' coercive fields: 4.0 times as large on 9 values (mark 50%). This missed our marks. In clamped AlScN it's 6 times. Films switch by nuclei and moving walls. That slope's relative changes, against those of coercive fields: the changes are 39% off; 12 of 14 go the right way. This met our marks."], "members": [{"member": "n = 0 (Al48N48)", "r²SCAN+rVV10": 226.2, "r²SCAN": 234.8, "PBEsol": 194.5, "LDA": 194.1, "HSE06": 223.6, "RPA@r²SCAN": 243.0}, {"member": "n = 1 (Al45Zn2TaN48)", "r²SCAN+rVV10": 212.8, "r²SCAN": 221.9, "PBEsol": 181.3, "LDA": 180.5, "HSE06": 210.0}, {"member": "n = 2 (Al42Zn4Ta2N48)", "r²SCAN+rVV10": 211.3, "r²SCAN": 220.8, "PBEsol": 179.8, "LDA": 179.0, "HSE06": 208.1}, {"member": "n = 4 (Al36Zn8Ta4N48)", "r²SCAN+rVV10": 203.6, "r²SCAN": 214.4, "PBEsol": 172.0, "LDA": 170.5, "HSE06": 201.6}, {"member": "n = 6 (Al30Zn12Ta6N48)", "r²SCAN+rVV10": 161.6, "r²SCAN": 172.6, "PBEsol": 133.5, "LDA": 131.5, "HSE06": 159.7}, {"member": "n = 8 (Al24Zn16Ta8N48)", "r²SCAN+rVV10": 125.8, "r²SCAN": 137.0, "PBEsol": 103.6, "LDA": 102.5, "HSE06": 122.1}], "agreement": {"margin": 2.0, "all methods": {"on_each_member's_sign": {"agree": 6, "disagree": 0}, "on_each_pair's_order": {"agree": 14, "disagree": 0, "too_close_to_tell": 1}}, "r²SCAN against r²SCAN+rVV10": {"on_each_member's_sign": {"agree": 6, "disagree": 0}, "on_each_pair's_order": {"agree": 14, "disagree": 0, "too_close_to_tell": 1}, "mean_difference": 10.0, "mean_absolute_difference_as_percent_of_the_mean_size": 5.3, "mean_absolute_difference_in_changes_between_members_as_percent_of_their_mean_size": 3.0}, "PBEsol against r²SCAN+rVV10": {"on_each_member's_sign": {"agree": 6, "disagree": 0}, "on_each_pair's_order": {"agree": 14, "disagree": 0, "too_close_to_tell": 1}, "mean_difference": -29.4, "mean_absolute_difference_as_percent_of_the_mean_size": 15.5, "mean_absolute_difference_in_changes_between_members_as_percent_of_their_mean_size": 8.7}, "LDA against r²SCAN+rVV10": {"on_each_member's_sign": {"agree": 6, "disagree": 0}, "on_each_pair's_order": {"agree": 14, "disagree": 0, "too_close_to_tell": 1}, "mean_difference": -30.5, "mean_absolute_difference_as_percent_of_the_mean_size": 16.1, "mean_absolute_difference_in_changes_between_members_as_percent_of_their_mean_size": 8.4}, "HSE06 against r²SCAN+rVV10": {"on_each_member's_sign": {"agree": 6, "disagree": 0}, "on_each_pair's_order": {"agree": 14, "disagree": 0, "too_close_to_tell": 1}, "mean_difference": -2.7, "mean_absolute_difference_as_percent_of_the_mean_size": 1.4, "mean_absolute_difference_in_changes_between_members_as_percent_of_their_mean_size": 1.9}}}, {"quantity": "the barrier on the lowest free path found, in meV per formula unit", "methods_and_checks": ["DFT, from structures that the learned potential PET-MAD proposed. Each semilocal functional has its own relaxations, and any other method is a single point on those of r²SCAN+rVV10. A barrier is its top over the starting state, so it leaves out the larger climb from any lower structure on the way. On a free path the rows of atoms needn't reverse in step, so its barrier depends on the cell's size. The main method is r²SCAN+rVV10. The other methods have only the saddle that is highest in the main one. Barriers have no measured values. The nearest checks against measurements follow, for r²SCAN+rVV10. The steepest slope of a uniform reversal's energy against its polarisation, in stress-free cells, against alloy films' coercive fields: 4.0 times as large on 9 values (mark 50%). This missed our marks. In clamped AlScN it's 6 times. Films switch by nuclei and moving walls. That slope's relative changes, against those of coercive fields: the changes are 39% off; 12 of 14 go the right way. This met our marks."], "members": [{"member": "n = 0 (Al48N48)", "r²SCAN+rVV10": 95.0, "r²SCAN": 91.4, "PBEsol": 92.5, "LDA": 96.0, "HSE06": 92.0}, {"member": "n = 1 (Al45Zn2TaN48)", "r²SCAN+rVV10": 90.7, "r²SCAN": 87.1, "PBEsol": 87.8, "LDA": 91.3, "HSE06": 87.1}, {"member": "n = 2 (Al42Zn4Ta2N48)", "r²SCAN+rVV10": 86.8, "r²SCAN": 83.0, "PBEsol": 84.5, "LDA": 88.0, "HSE06": 83.1}, {"member": "n = 4 (Al36Zn8Ta4N48)", "r²SCAN+rVV10": 82.4, "r²SCAN": 78.7, "PBEsol": 78.6, "LDA": 81.8, "HSE06": 77.8}, {"member": "n = 6 (Al30Zn12Ta6N48)", "r²SCAN+rVV10": 71.6, "r²SCAN": 67.5, "PBEsol": 69.7, "LDA": 73.2, "HSE06": 66.0}, {"member": "n = 8 (Al24Zn16Ta8N48)", "r²SCAN+rVV10": 44.5, "r²SCAN": 36.7, "PBEsol": 44.7, "LDA": 51.9, "HSE06": 31.8}], "agreement": {"margin": 2.0, "all methods": {"on_each_member's_sign": {"agree": 6, "disagree": 0}, "on_each_pair's_order": {"agree": 15, "disagree": 0}}, "r²SCAN against r²SCAN+rVV10": {"on_each_member's_sign": {"agree": 6, "disagree": 0}, "on_each_pair's_order": {"agree": 15, "disagree": 0}, "mean_difference": -4.43, "mean_absolute_difference_as_percent_of_the_mean_size": 5.6, "mean_absolute_difference_in_changes_between_members_as_percent_of_their_mean_size": 7.2}, "PBEsol against r²SCAN+rVV10": {"on_each_member's_sign": {"agree": 6, "disagree": 0}, "on_each_pair's_order": {"agree": 15, "disagree": 0}, "mean_difference": -2.2, "mean_absolute_difference_as_percent_of_the_mean_size": 2.9, "mean_absolute_difference_in_changes_between_members_as_percent_of_their_mean_size": 7.4}, "LDA against r²SCAN+rVV10": {"on_each_member's_sign": {"agree": 6, "disagree": 0}, "on_each_pair's_order": {"agree": 15, "disagree": 0}, "mean_difference": 1.87, "mean_absolute_difference_as_percent_of_the_mean_size": 2.6, "mean_absolute_difference_in_changes_between_members_as_percent_of_their_mean_size": 13.7}, "HSE06 against r²SCAN+rVV10": {"on_each_member's_sign": {"agree": 6, "disagree": 0}, "on_each_pair's_order": {"agree": 15, "disagree": 0}, "mean_difference": -5.53, "mean_absolute_difference_as_percent_of_the_mean_size": 7.0, "mean_absolute_difference_in_changes_between_members_as_percent_of_their_mean_size": 17.6}}}, {"quantity": "the polarisation that reverses by the layered hexagonal structure, in μC/cm²", "methods_and_checks": ["DFT, from structures that the learned potential PET-MAD proposed. Each semilocal functional has its own relaxations, and any other method is a single point on those of r²SCAN+rVV10. The nearest checks against measurements follow, for r²SCAN+rVV10. The polarisation, against the remanent one of AlScN, AlBN, AlYN, AlGdN, GaScN and ZnMgO films: 7% off on 15 values (mark 10%); the changes are 37% off; 6 of 6 go the right way. This met our marks."], "members": [{"member": "n = 0 (Al48N48)", "r²SCAN+rVV10": 135.0, "r²SCAN": 134.7, "PBEsol": 133.8, "LDA": 136.0}, {"member": "n = 1 (Al45Zn2TaN48)", "r²SCAN+rVV10": 133.4, "r²SCAN": 133.2, "PBEsol": 132.3, "LDA": 134.5}, {"member": "n = 2 (Al42Zn4Ta2N48)", "r²SCAN+rVV10": 132.3, "r²SCAN": 132.0, "PBEsol": 131.3, "LDA": 133.4}, {"member": "n = 4 (Al36Zn8Ta4N48)", "r²SCAN+rVV10": 131.1, "r²SCAN": 130.8, "PBEsol": 130.3, "LDA": 132.3}, {"member": "n = 6 (Al30Zn12Ta6N48)", "r²SCAN+rVV10": 127.4, "r²SCAN": 127.2, "PBEsol": 126.5, "LDA": 128.3}, {"member": "n = 8 (Al24Zn16Ta8N48)", "r²SCAN+rVV10": 118.3, "r²SCAN": 119.7, "PBEsol": 117.2, "LDA": 118.2}], "agreement": {"margin": 0.3, "all methods": {"on_each_member's_sign": {"agree": 6, "disagree": 0}, "on_each_pair's_order": {"agree": 15, "disagree": 0}}, "r²SCAN against r²SCAN+rVV10": {"on_each_member's_sign": {"agree": 6, "disagree": 0}, "on_each_pair's_order": {"agree": 15, "disagree": 0}, "mean_difference": 0.0167, "mean_absolute_difference_as_percent_of_the_mean_size": 0.3, "mean_absolute_difference_in_changes_between_members_as_percent_of_their_mean_size": 8.7}, "PBEsol against r²SCAN+rVV10": {"on_each_member's_sign": {"agree": 6, "disagree": 0}, "on_each_pair's_order": {"agree": 15, "disagree": 0}, "mean_difference": -1.02, "mean_absolute_difference_as_percent_of_the_mean_size": 0.8, "mean_absolute_difference_in_changes_between_members_as_percent_of_their_mean_size": 2.6}, "LDA against r²SCAN+rVV10": {"on_each_member's_sign": {"agree": 6, "disagree": 0}, "on_each_pair's_order": {"agree": 15, "disagree": 0}, "mean_difference": 0.867, "mean_absolute_difference_as_percent_of_the_mean_size": 0.7, "mean_absolute_difference_in_changes_between_members_as_percent_of_their_mean_size": 7.0}}}]}